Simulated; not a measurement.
{"formula": "Ba3Al10GeO20", "space_group": "C2/m", "property": "spin–orbit splittings at the band edges", "method": {"name": "r²SCAN with spin–orbit coupling", "program": "dft", "known_error": "In our tests on 11 semiconductors with no atom heavier than tellurium, r²SCAN's split-off energies were typically 5% under the measured ones (in Carrier and Wei, arXiv:cond-mat/0403409), while its gaps are usually too narrow, and its spin splittings have had only one test against measurement (Sakano et al., arXiv:1205.3005)."}, "notes": ["The bands, and so the gap, were made self-consistent with spin–orbit coupling, with no atom moved.", "The crystal has an inversion, which with time reversal keeps every level twofold, so no band's spins are split.", "Coordinates of k are in the reciprocal axes of the conventional cell.", "The remaining notes are on the crystal's structure and ground state.", "The gap in r²SCAN is typically 20 to 30% too narrow, by our tests."], "values": {"r²SCAN_gap_without_the_coupling_eV": 5.24, "r²SCAN_gap_with_the_coupling_eV": 5.24, "valence_top_at": "zone-boundary point k = (1, 0, 0)", "conduction_bottom_at": "Γ", "valence_spin_splitting_meV": 0, "valence_spin_splitting_coefficient_α_eV_Å": 0, "conduction_spin_splitting_meV": 0, "conduction_spin_splitting_coefficient_α_eV_Å": 0}, "structure": {"cell": {"a": 15.6, "b": 11.344, "c": 4.956, "beta": 107.66}, "sites": [["Ba", "2a", 0, 0, 0], ["Ba", "4i", 0.2785, 0, 0.2527], ["Al", "4h", 0, 0.366, 0.5], ["Al", "8j", 0.1359, 0.2888, 0.1656], ["Al", "8j", 0.1466, 0.14, 0.6609], ["Ge", "2b", 0, 0.5, 0], ["O", "4i", 0.1056, 0, 0.5364], ["O", "4i", 0.4376, 0, 0.6157], ["O", "8j", 0.0693, 0.3809, 0.8922], ["O", "8j", 0.0855, 0.2569, 0.4387], ["O", "8j", 0.138, 0.1526, 0.0039], ["O", "8j", 0.2392, 0.3572, 0.3091]], "relaxed_in": "r²SCAN", "starting_structure": "a guess, made by putting other elements into another crystal's structure, and relaxing or resizing it with learned potentials"}, "ground_state": {"method": "r²SCAN", "program": "dft", "energy_above_hull_meV_per_atom": 0, "magnetic_order": "none"}, "notes_on_the_results": {"notes": ["Without the coupling, neither edge is a threefold level that lies clear of the other bands, so no split-off energy is given."]}, "run_times": {"this_property": ["r²SCAN+SOC single point with band energies (34 atoms, 24 k-points, with a search for the band edges over many further k-points): 40 s on 16 vCPUs (AMD EPYC)."]}}